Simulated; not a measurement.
{"formula": "Y3AgSiSe7", "space_group": "P6_3", "property": "refractive index and optical absorption", "method": {"name": "r²SCAN by independent particles, moved to HSE06's gap, without excitons, local fields, phonons or spin–orbit coupling", "program": "dft", "known_error": "In our tests on 54 crystals with direct gaps over 1.2 eV, it missed the refractive index measured below the gap by 3% on average, while Abbe numbers were about a quarter too high, and absorption near the edge was often only half the measured."}, "notes": ["The onsets share the error of HSE06's gap. In our tests on 80 compounds of Cu or Ag, HSE06 missed the measured gap by 0.35 eV on average, and was usually too narrow.", "Coordinates of k are in the reciprocal axes of the conventional cell.", "The remaining notes are on the crystal's structure and ground state.", "r²SCAN puts Cu's and Ag's filled d levels too high, so such a compound's gap is typically 0.6 to 1.1 eV too narrow, and can close."], "caution": "Some of these results are doubtful; see the notes after them.", "structure": {"cell": {"a": 10.473, "c": 5.973}, "sites": [["Ag", "2a", 0, 0, 0], ["Y", "6c", 0.1333, 0.359, 0.0729], ["Si", "2b", "1/3", "2/3", 0.6674], ["Se", "2b", "1/3", "2/3", 0.2905], ["Se", "6c", 0.1049, 0.2746, 0.543], ["Se", "6c", 0.1044, 0.5813, 0.8213]], "relaxed_in": "r²SCAN", "starting_structure": "a guess, made by putting other elements into another crystal's structure, and relaxing or resizing it with learned potentials"}, "values": {"refractive_index_at_long_wavelengths": 2.77, "electronic_permittivity": 7.69, "refractive_index_at_589_nm": 3.01, "refractive_index_at_589_nm_by_polarisation": {"across c": 3.03, "along c": 2.96}, "birefringence_at_long_wavelengths": 0.043, "birefringence_at_589_nm": 0.07, "abbe_number": null, "onset_of_direct_absorption_at_1_per_μm_eV": 2.87, "onset_above_band_gap_eV": 0.45, "onset_of_direct_absorption_at_10_per_μm_eV": 3.32, "direct_absorption_at_589_nm_per_μm": 0, "efficiency_of_an_ideal_solar_cell_0.5_μm_thick_by_direct_absorption_percent": 6.0}, "ground_state": {"method": "r²SCAN", "program": "dft", "energy_above_hull_meV_per_atom": 27, "magnetic_order": "none"}, "notes_on_the_results": {"notes": ["Every transition is moved up by 0.47 eV, which makes the least direct gap 2.63 eV, as in HSE06. The band gap in HSE06 is 2.42 eV, and without phonons nothing is absorbed between the two.", "The transition across r²SCAN's least direct gap, at a point near k = (0.33, 0.17, 0), is weak: its Kane energy 2|p|²/m is 0.01 eV, as a mean over polarisations (0.01 across c and 0.02 along c). The first transition at that point whose mean Kane energy is 1 eV or more lies 0.95 eV higher.", "Some polarisation reaches 1 per μm at 2.84 eV, and at 3.01 eV all of them do, a spread of 0.17 eV. By axis, it is first reached at 2.84 eV across c and 3.01 eV along c.", "Up to 10 eV, the mean ε₂, smoothed by 0.1 eV, has a peak of 13 at 4.9 eV.", "The mean index rises by 0.2233 from 656 to 486 nm, for an Abbe number of 9.0, which doesn't count, since the crystal absorbs at or near those wavelengths.", "Sunlight (AM1.5G) offers 7.3 mA/cm² above the band gap of 2.42 eV, of which a film 500 nm thick on a mirror, with no reflection at its front, absorbs 3.1 by direct transitions. With only the radiative loss of a perfect absorber with that gap, a film's efficiency would be 6.0%.", "Spin–orbit coupling, which is left out, narrows the band gap by 0.10 eV, and may move the onsets by as much."]}, "run_times": {"this_property": ["HSE06 single point with band energies (24 atoms, 36 k-points, bands at 5 k-points): 79 s on 32 vCPUs (AMD EPYC).", "r²SCAN single point with independent-particle optics (24 atoms, 45 k-points, 303 bands, k·p interpolation between the k-points): 1.9 min on 4 vCPUs (AMD EPYC).", "r²SCAN single point with independent-particle optics (24 atoms, 45 k-points, 1 k-point for the optics, 71 empty bands): 80 s on 4 vCPUs (AMD EPYC).", "Together these used 55 vCPU-minutes."]}}